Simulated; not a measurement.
{"formula": "La2RhAu3Ga4", "space_group": "P-4m2", "property": "electric field gradients and quadrupole couplings", "method": {"name": "r²SCAN", "program": "dft", "known_error": "These runs use's own PAW data, which differ from the ground state's."}, "notes": ["The gradients are for atoms at rest. Vzz is the tensor's principal value of largest size. A coupling is the size of eQVzz/h, for the isotope's tabulated quadrupole moment Q (Stone, IAEA, INDC(NDS)-0833, 2021). A site's number counts its element's sites in the structure's order.", "Spin–orbit coupling is left out, which can move the gradients at and beside Au. In our tests it moved some heavy elements' by next to nothing, and Bi's in Bi₂Se₃ by over half."], "caution": "Some of these results are doubtful; see the notes after them.", "values": {"sites": {"La": {"Vzz_1e21_V_per_m2": 3.93, "asymmetry": 0.16, "isotope": "139La", "quadrupole_coupling_size_MHz": 19.6, "highest_NQR_line_MHz": 4.19}, "Rh": {"Vzz_1e21_V_per_m2": 0.21, "asymmetry": 0.0}, "Au1": {"Vzz_1e21_V_per_m2": 6.38, "asymmetry": 0.0, "Vzz_axis": "along c", "isotope": "197Au", "quadrupole_coupling_size_MHz": 84.3, "highest_NQR_line_MHz": 42.2}, "Au2": {"Vzz_1e21_V_per_m2": -1.82, "asymmetry": 0.67, "Vzz_axis": "at right angles to c", "isotope": "197Au", "quadrupole_coupling_size_MHz": 24.1, "highest_NQR_line_MHz": 12.9}, "Ga1": {"Vzz_1e21_V_per_m2": -4.66, "asymmetry": 0.0, "isotope": "69Ga", "quadrupole_coupling_size_MHz": 19.3, "highest_NQR_line_MHz": 9.64}, "Ga2": {"Vzz_1e21_V_per_m2": -4.6, "asymmetry": 0.0, "isotope": "69Ga", "quadrupole_coupling_size_MHz": 19.0, "highest_NQR_line_MHz": 9.51}, "Ga3": {"Vzz_1e21_V_per_m2": 1.6, "asymmetry": 0.18, "isotope": "69Ga", "quadrupole_coupling_size_MHz": 6.61, "highest_NQR_line_MHz": 3.32}}}, "structure": {"cell": {"a": 4.392, "c": 10.518}, "sites": [["La", "2g", 0, 0.5, 0.2494], ["Rh", "1a", 0, 0, 0], ["Au", "1b", 0.5, 0.5, 0], ["Au", "2g", 0, 0.5, 0.6346], ["Ga", "1c", 0.5, 0.5, 0.5], ["Ga", "1d", 0, 0, 0.5], ["Ga", "2g", 0, 0.5, 0.8777]], "relaxed_in": "r²SCAN", "starting_structure": "a calculated one from the Alexandria database"}, "ground_state": {"method": "r²SCAN", "program": "dft", "energy_above_hull_meV_per_atom": 27, "magnetic_order": "none"}, "notes_on_the_results": {"notes": ["At Au2, a coarser mesh of k-points changes the gradient by 17%.", "By Löwdin's projections in the DFT code, Au1's d orbitals hold 9.54 electrons, and dxy + dx²−y² − (dxz + dyz)/2 − dz² is −0.01, with z along the axis of Vzz; Au2's d orbitals hold 9.51 electrons, and dxy + dx²−y² − (dxz + dyz)/2 − dz² is +0.01, with z along the axis of Vzz. These counts move charge from anions to cations, so they compare only between sites with like neighbours, and to about 0.03 electron. A positive imbalance makes Vzz more positive, but uneven p orbitals, which aren't counted, often outweigh it.", "The gradient at Au1 and Au2 is less sure than the known error says. Those of linear gold(I) were 11 to 38% too small, and those of square-planar gold(III) up to 1.9 mm/s off, most of all where the measured one is near zero.", "At La, Rh, Ga1, Ga2 and Ga3, a coarser mesh of k-points may change the gradient by up to a quarter, or by 0.04 × 10²¹ V/m² where it is small."]}, "run_times": {"this_property": ["r²SCAN single point with electric field gradients (10 atoms, 1,960 k-points): 4.0 min on 4 vCPUs (Intel Xeon).", "r²SCAN single point with electric field gradients on a coarser k-mesh as a check (10 atoms, 968 k-points): 44 s on 4 vCPUs (Intel Xeon).", "r²SCAN single point (10 atoms, 432 k-points): 54 s on 4 vCPUs (AMD EPYC).", "Together these used 22 vCPU-minutes."]}}